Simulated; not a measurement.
{"series": "Ni(Me-amd)* → Ni* + Me-amd* (Me-amd is N,N'-dimethylacetamidinate, C4H9N2), on the clean faces of conductors", "what_changes": "the face", "about": "These values are gathered from the members' own records, and the series may have further members that aren't given here. A pair of members is compared in the methods that have both. The methods disagree on it if two put it in opposite orders, each by more than any stated margin, and it's otherwise too close to tell if one is within that margin. Signs are counted likewise. A percentage is null where the mean size is within the margin. Agreement between methods doesn't show that they're right.", "quantities": [{"quantity": "the reaction's energy, in eV", "methods_and_checks": ["Plane-wave PAW DFT. rev-vdW-DF2 made the structures and vibrations, from starts that learned potentials proposed, and r²SCAN+rVV10, optB88-vdW and RPBE are single points on those structures. optB88-vdW is close kin to rev-vdW-DF2, so their agreement shows little, and RPBE has no dispersion, so it binds large fragments too weakly. A star marks what is adsorbed. Each fragment is alone in its cell on a clean face, where a film that grows is crowded and rough. Energies are electronic, with no zero-point energy unless they say so. Against 9 binding energies of H, O and small molecules on Ru, Rh and Ir, derived from measurements, the mean absolute error was 0.33 eV (29% of the mean size) in rev-vdW-DF2, 0.49 (43%) in r²SCAN+rVV10, 0.33 (29%) in optB88-vdW and 0.29 (25%) in RPBE. In rev-vdW-DF2, all of them were too strong. RPBE's error is mostly that of NH₃ and two alkanes, which it binds too weakly or not at all. In rev-vdW-DF2, 7 differences between them of over 0.2 eV (0.61 on average) were 25% off, and 100% had the right sign. So rev-vdW-DF2 missed our pass mark (0.2 eV and 25%, with differences under 50% off and 85% right in sign). Trends between faces are barely tested. No measured case had a halogen, a precursor or a large ligand, or was on Mo or a compound. In all 26 whole reactions that were checked against tabulated enthalpies (of metal halides, carbonyls and RuO₄), all four methods put the way from the gaseous precursor to the film too far uphill, by a mean 1.6 to 1.9 eV a molecule (47% to 57% of the mean size). Their spread doesn't show this error, and how it's shared among the steps is unknown."], "members": [{"member": "Ni(111)", "rev-vdW-DF2": 0.19, "r²SCAN+rVV10": 0.18, "optB88-vdW": 0.21, "RPBE": 0.19}, {"member": "NiAl(100)", "rev-vdW-DF2": -0.22, "r²SCAN+rVV10": -0.07, "optB88-vdW": -0.31, "RPBE": -0.36}, {"member": "NiAl(110)", "rev-vdW-DF2": 0.23, "r²SCAN+rVV10": 0.32, "optB88-vdW": 0.21, "RPBE": 0.38}, {"member": "NiSi(010)", "rev-vdW-DF2": -0.24, "r²SCAN+rVV10": -0.26, "optB88-vdW": -0.26, "RPBE": -0.3}, {"member": "NiSi(111)", "rev-vdW-DF2": -0.07, "r²SCAN+rVV10": -0.13, "optB88-vdW": -0.06, "RPBE": 0.15}, {"member": "NiSi₂(111)", "rev-vdW-DF2": 0.41, "r²SCAN+rVV10": 0.39, "optB88-vdW": 0.41, "RPBE": 0.49}, {"member": "Ni₂Al₃(10-11)", "rev-vdW-DF2": -0.24, "r²SCAN+rVV10": -0.15, "optB88-vdW": -0.26, "RPBE": -0.39}, {"member": "δ-Ni₂Si(100)", "rev-vdW-DF2": 0.11, "r²SCAN+rVV10": 0.2, "optB88-vdW": 0.05, "RPBE": 0.02}], "agreement": {"margin": 0.05, "all methods but RPBE": {"on_each_member's_sign": {"agree": 7, "disagree": 0, "too_close_to_tell": 1}, "on_each_pair's_order": {"agree": 21, "disagree": 1, "too_close_to_tell": 6}}, "all methods": {"on_each_member's_sign": {"agree": 6, "disagree": 1, "too_close_to_tell": 1}, "on_each_pair's_order": {"agree": 19, "disagree": 4, "too_close_to_tell": 5}}, "r²SCAN+rVV10 against rev-vdW-DF2": {"on_each_member's_sign": {"agree": 8, "disagree": 0}, "on_each_pair's_order": {"agree": 21, "disagree": 1, "too_close_to_tell": 6}, "mean_difference": 0.0387, "mean_absolute_difference_as_percent_of_the_mean_size": 31.0, "mean_absolute_difference_in_changes_between_members_as_percent_of_their_mean_size": 29.5}, "optB88-vdW against rev-vdW-DF2": {"on_each_member's_sign": {"agree": 7, "disagree": 0, "too_close_to_tell": 1}, "on_each_pair's_order": {"agree": 24, "disagree": 0, "too_close_to_tell": 4}, "mean_difference": -0.0225, "mean_absolute_difference_as_percent_of_the_mean_size": 14.0, "mean_absolute_difference_in_changes_between_members_as_percent_of_their_mean_size": 14.2}, "RPBE against rev-vdW-DF2": {"on_each_member's_sign": {"agree": 6, "disagree": 1, "too_close_to_tell": 1}, "on_each_pair's_order": {"agree": 22, "disagree": 1, "too_close_to_tell": 5}, "mean_difference": 0.00125, "mean_absolute_difference_as_percent_of_the_mean_size": 52.0, "mean_absolute_difference_in_changes_between_members_as_percent_of_their_mean_size": 55.5}}}, {"quantity": "the barrier, as the rise from the reactants to the highest of them, the top and the products, in eV", "methods_and_checks": ["Plane-wave PAW DFT. rev-vdW-DF2 made the structures and vibrations, from starts that learned potentials proposed, and r²SCAN+rVV10, optB88-vdW and RPBE are single points on those structures. optB88-vdW is close kin to rev-vdW-DF2, so their agreement shows little, and RPBE has no dispersion, so it binds large fragments too weakly. A star marks what is adsorbed. Each fragment is alone in its cell on a clean face, where a film that grows is crowded and rough. Energies are electronic, with no zero-point energy unless they say so. Against 15 barriers of small molecules on Ru, Rh, Ir and NiAl, derived from measurements (three are those of functionals that match molecular beams, one of them RPBE), the mean absolute error was 0.41 eV (46% of the mean size) in rev-vdW-DF2, 0.50 (55%) in r²SCAN+rVV10, 0.35 (39%) in optB88-vdW and 0.16 (18%) in RPBE. On average rev-vdW-DF2 put the 7 from the gas 0.56 eV (77%) too low, the 5 splittings on the surface 0.29 eV (31%) too low and the 3 recombinations 0.28 eV (22%) too high. In rev-vdW-DF2, 29 differences between them of over 0.2 eV (0.87 on average) were 58% off, and 86% had the right sign. So rev-vdW-DF2 missed our pass mark (0.2 eV and 25%, with differences under 50% off and 85% right in sign). RPBE met it. Trends between faces are barely tested. No measured case had a halogen, a precursor or a large ligand, or was on Mo or a silicide. In all 26 whole reactions that were checked against tabulated enthalpies (of metal halides, carbonyls and RuO₄), all four methods put the way from the gaseous precursor to the film too far uphill, by a mean 1.6 to 1.9 eV a molecule (47% to 57% of the mean size). Their spread doesn't show this error, and how it's shared among the steps is unknown."], "members": [{"member": "Ni(111)", "rev-vdW-DF2": 0.41, "r²SCAN+rVV10": 0.51, "optB88-vdW": 0.4, "RPBE": 0.33}, {"member": "NiAl(100)", "r²SCAN+rVV10": 0.59, "optB88-vdW": 0.6}, {"member": "NiAl(110)", "note": "On a rigid slab the saddle has no imaginary mode, so its lowest one is left out of the rates.", "rev-vdW-DF2": 0.43, "r²SCAN+rVV10": 0.49, "optB88-vdW": 0.44, "RPBE": 0.78}, {"member": "NiSi(010)", "r²SCAN+rVV10": 0.65, "optB88-vdW": 0.47, "RPBE": 0.39}, {"member": "NiSi(111)", "rev-vdW-DF2": 0.63, "r²SCAN+rVV10": 0.65, "optB88-vdW": 0.62, "RPBE": 0.72}, {"member": "NiSi₂(111)", "rev-vdW-DF2": 1.28, "r²SCAN+rVV10": 1.33, "optB88-vdW": 1.25, "RPBE": 1.29}, {"member": "Ni₂Al₃(10-11)", "r²SCAN+rVV10": 0.73, "optB88-vdW": 0.55, "RPBE": 0.52}, {"member": "δ-Ni₂Si(100)", "rev-vdW-DF2": 0.4, "r²SCAN+rVV10": 0.48, "optB88-vdW": 0.36, "RPBE": 0.26}]}]}